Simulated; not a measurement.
{"formula": "Rb2Ga2P2S9", "space_group": "Pmn2_1", "property": "electric field gradients and quadrupole couplings", "method": {"name": "r²SCAN+rVV10", "program": "dft", "known_error": "In our tests on 74 crystals, 83 quadrupole couplings of various elements lay typically 10% from the measured ones, and within 25% four times in five, though small ones can be far off."}, "notes": ["The gradients are for atoms at rest. Vzz is the tensor's principal value of largest size. A coupling is the size of eQVzz/h, for the isotope's tabulated quadrupole moment Q (Stone, IAEA, INDC(NDS)-0833, 2021). A site's number counts its element's sites in the structure's order.", "The remaining notes are on the crystal's structure and ground state.", "The gap in r²SCAN+rVV10 is typically 20 to 30% too narrow, by our tests."], "caution": "Some of these results are doubtful; see the notes after them.", "structure": {"cell": {"a": 7.06, "b": 11.841, "c": 9.64}, "sites": [["Rb", "2a", 0, 0.0988, 0], ["Rb", "2a", 0, 0.6135, 0.3413], ["Ga", "4b", 0.2422, 0.2967, 0.3019], ["P", "2a", 0, 0.0563, 0.4227], ["P", "2a", 0, 0.3125, 0.6179], ["S", "2a", 0, 0.1328, 0.6222], ["S", "2a", 0, 0.3468, 0.8176], ["S", "2a", 0, 0.3587, 0.1744], ["S", "2a", 0, 0.6486, 0.6898], ["S", "2a", 0, 0.8945, 0.468], ["S", "4b", 0.242, 0.1005, 0.3171], ["S", "4b", 0.2422, 0.3718, 0.5238]], "relaxed_in": "r²SCAN+rVV10", "starting_structure": "a measured one from the Crystallography Open Database"}, "values": {"sites": {"Rb1": {"Vzz_1e21_V_per_m2": 1.39, "asymmetry": 0.14, "isotope": "87Rb", "quadrupole_coupling_size_MHz": 4.47, "highest_NQR_line_MHz": 2.24}, "Rb2": {"Vzz_1e21_V_per_m2": -1.73, "asymmetry": 0.72, "isotope": "87Rb", "quadrupole_coupling_size_MHz": 5.57, "highest_NQR_line_MHz": 3.02}, "Ga": {"Vzz_1e21_V_per_m2": -4.67, "asymmetry": 0.92, "Vzz_axis": "along a", "isotope": "69Ga", "quadrupole_coupling_size_MHz": 19.3, "highest_NQR_line_MHz": 10.9}, "P1": {"Vzz_1e21_V_per_m2": -3.58, "asymmetry": 0.61}, "P2": {"Vzz_1e21_V_per_m2": -3.93, "asymmetry": 0.59}, "S1": {"Vzz_1e21_V_per_m2": -21.1, "asymmetry": 0.61, "isotope": "33S", "quadrupole_coupling_size_MHz": 35.4, "highest_NQR_line_MHz": 18.7}, "S2": {"Vzz_1e21_V_per_m2": 19.4, "asymmetry": 0.03, "isotope": "33S", "quadrupole_coupling_size_MHz": 32.6, "highest_NQR_line_MHz": 16.3}, "S3": {"Vzz_1e21_V_per_m2": -11.6, "asymmetry": 0.27, "isotope": "33S", "quadrupole_coupling_size_MHz": 19.5, "highest_NQR_line_MHz": 9.89}, "S4": {"Vzz_1e21_V_per_m2": -12.6, "asymmetry": 0.57, "isotope": "33S", "quadrupole_coupling_size_MHz": 21.2, "highest_NQR_line_MHz": 11.2}, "S5": {"Vzz_1e21_V_per_m2": 19.0, "asymmetry": 0.08, "isotope": "33S", "quadrupole_coupling_size_MHz": 31.8, "highest_NQR_line_MHz": 15.9}, "S6": {"Vzz_1e21_V_per_m2": 16.6, "asymmetry": 0.85, "isotope": "33S", "quadrupole_coupling_size_MHz": 27.9, "highest_NQR_line_MHz": 15.6}, "S7": {"Vzz_1e21_V_per_m2": 16.8, "asymmetry": 0.91, "isotope": "33S", "quadrupole_coupling_size_MHz": 28.1, "highest_NQR_line_MHz": 15.9}}}, "ground_state": {"method": "r²SCAN+rVV10", "program": "dft", "energy_above_hull_meV_per_atom": 0, "magnetic_order": "none"}, "notes_on_the_results": {"notes": ["By Löwdin's projections, Ga's p orbital along the axis of Vzz holds 0.58 electrons, and the two across it 0.57 each on average. These counts move charge from anions to cations, so they compare only between sites with like neighbours, and to about 0.03 electron. In our tests an imbalance of under 0.2 electron followed the gradient poorly.", "Where the asymmetry is near 1, Vzz's sign and axis say little."]}, "run_times": {"this_property": ["r²SCAN+rVV10 single point with electric field gradients (30 atoms, 48 k-points): 26 s on 16 vCPUs (AMD EPYC).", "r²SCAN+rVV10 single point (30 atoms, 48 k-points): 37 s on 16 vCPUs (AMD EPYC).", "Together these used 17 vCPU-minutes."]}}